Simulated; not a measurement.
{"formula": "MnVF6", "space_group": "P-1", "property": "band gap", "method": {"name": "HSE06, without phonons or spin–orbit coupling", "program": "dft", "known_error": "In our tests on 44 magnetic insulators of 3d metals, HSE06 missed the measured gap, mostly an edge of absorption, by 0.7 eV on average, and was usually too wide."}, "notes": ["Whether the gap is direct is judged in the zone of the magnetic cell, which is twice as large as the crystal's primitive cell and folds its bands.", "HSE06 can hold up moments and open a false gap in a compound that is really a metal, as many with one d electron or a mixed valence are.", "The remaining notes are on the crystal's structure and ground state.", "The crystal's structure is within 0.1 Å of space group R-3.", "r²SCAN+U can choose the wrong magnetic order, or give one to a crystal that really has none."], "structure": {"cell": {"a": 5.118, "b": 5.134, "c": 5.472, "alpha": 62.54, "beta": 62.11, "gamma": 60.4}, "sites": [["Mn", "1a", 0, 0, 0], ["V", "1h", 0.5, 0.5, 0.5], ["F", "2i", 0.1451, 0.733, 0.7368], ["F", "2i", 0.2704, 0.6183, 0.2642], ["F", "2i", 0.3885, 0.1507, 0.7319]], "relaxed_in": "r²SCAN+U (U = 1.7 eV on Mn and 1 eV on V)", "starting_structure": "a calculated one from the Alexandria database"}, "values": {"band_gap_eV": 2.43, "gap_type": "indirect, but nearly direct", "least_direct_gap_eV": 2.45, "sizes_of_the_largest_moments_within_atomic_spheres_μB": {"Mn": 4.23, "V": 0.81}}, "ground_state": {"method": "r²SCAN+U", "program": "dft", "energy_above_hull_meV_per_atom": 0, "band_gap_eV": 1.18, "magnetic_order": "antiferromagnetic"}, "run_times": {"this_property": ["HSE06 single point (16 atoms, 32 k-points, spin-polarised): 29 s on 16 vCPUs (AMD EPYC)."]}}